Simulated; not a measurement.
{"formula": "ErMn12", "space_group": "I-4m2", "property": "vacancy", "of": {"defect": "Mn vacancy", "site": ["Mn", "8h", 0.2464, 0.7464, 0.25], "charge": 0}, "method": {"name": "r²SCAN supercell, relaxed in a fixed cell", "program": "our DFT code", "known_error": "In 25 pure metals the vacancy's energy was 0.3 eV from the measured one on average and up to 1.1 eV off; no alloy or metallic compound was checked, and of magnetic compounds only two oxides, whose O vacancies were 0.3 and 0.9 eV too high."}, "notes": ["It is in an antiferromagnetic supercell of 52 atoms that repeats every 10.1 Å.", "The 4f electrons of Er are held in the core, so their moments are left out, and their number can't change beside a vacancy.", "An element's sites are numbered in the order in which the structure lists them.", "The remaining notes are on the crystal's structure and ground state.", "Er is calculated as trivalent, with its 4f electrons held in the core, so their moment and levels are left out. Its PAW file is pslibrary's, regenerated with an added f projector that was set by agreement with VASP.", "A non-collinear magnetic order, of which none was calculated, may be lower.", "r²SCAN can give a metal moments that are too large, or that the real one lacks, and can choose the wrong order.", "r²SCAN's large moments on Mn made several metals' volumes over 5% too large in our tests."], "caution": "Some of these results are doubtful; see the notes after them.", "structure": {"cell": {"a": 9.032, "c": 5.027}, "sites": [["Er", "2a", 0, 0, 0], ["Mn", "8h", 0.2464, 0.7464, 0.25], ["Mn", "8i", 0.2227, 0, 0.5275], ["Mn", "8i", 0.3515, 0, 0.0357]], "relaxed_in": "r²SCAN", "starting_structure": "a measured one from the Crystallography Open Database"}, "values": {"formation_energy_with_its_atom_put_in_its_element_eV": 1.52, "the_same_with_no_atom_moved_eV": 1.67, "element_as": "antiferromagnetic δ-Mn (space group Im-3m, lower in r²SCAN than its usual form)", "change_of_net_moment_without_4f_moments_muB": 4.6}, "ground_state": {"method": "r²SCAN", "program": "our DFT code", "energy_above_hull_meV_per_atom": 16, "magnetic_order_without_4f_moments": "antiferromagnetic", "kind_of_order_is_decided_in_this_method": false}, "notes_on_the_results": {"notes": ["Of the sites that DFT relaxed, the cheapest is Mn1.", "Relaxing moves the nearest atoms: 10 Mn by between 0.13 Å inwards and 0.05 Å outwards.", "A learned potential (PET-OMat) gave DFT its first guesses. It also pushed the atoms around this vacancy to look for other minima, and the lowest that it reached in that way led DFT to the same energy as another starting structure. Also relaxed: Mn2, 0.45 eV higher (its largest move is Mn's 0.13 Å); Mn3, 0.58 eV higher (its largest move is Mn's 0.30 Å). That comparison is only on the relaxation's coarser k-points.", "The crystal lies above a mixture that has elemental Mn, so Mn's chemical potential in it may be above the element's, which would raise the energy by as much.", "The remaining notes are on the crystal's structure and ground state.", "Its volume ends 19% larger than in the measured structure from which it began, which is beyond the usual error.", "The crystal's relaxation began in space group I4/mmm with 13 atoms in the primitive cell, and didn't keep that symmetry.", "The magnetic order is undecided, since the runs disagree on how the lowest states rank.", "Against the structure on which the magnetic orders were first compared, the lowest one's relaxation strains the crystal by up to 1.9% and shifts atoms by up to 0.18 Å."]}, "run_times": {"this_property": ["The learned potential PET-OMat, relaxations of a supercell with a vacancy (51 atoms, 3 defect positions): 76 s on 16 vCPUs (AMD EPYC).", "Our DFT code, r²SCAN relaxation in a fixed cell, 6 runs (3×3×3 k-mesh, spin-polarised): from 2.5 min (51 atoms, 6 steps) to 7.0 min (51 atoms, 9 steps) on 16 vCPUs (Intel Xeon), summing to 27 min.", "Our DFT code, r²SCAN single point, 6 runs (spin-polarised): from 99 s (51 atoms, 3×3×3 k-mesh) to 10 min (51 atoms, 192 k-points) on 16 vCPUs, summing to 20 min.", "Our DFT code, r²SCAN single point (26 atoms, 54 k-points, spin-polarised): 74 s on 4 vCPUs (Intel Xeon).", "Together these used 13 vCPU-hours.", "Its runs, timed or not, include those on the perfect crystal, but not any shared ones behind its element's energy."]}}